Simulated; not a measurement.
{"formula": "SmCuSb2", "space_group": "P4/nmm", "property": "plasma frequency and Fermi velocity", "method": {"name": "r²SCAN", "program": "Our DFT code and BoltzTraP2 26.3.1", "known_error": "In our tests on 28 metals, its plasma frequencies missed the measured ones by 13% in the median and were mostly too high, most of all in the magnets Fe and FeSn, at 1.7 and 2.6 times the measured."}, "notes": ["BoltzTraP2 interpolated the bands from 4720 irreducible k-points. The sums over the Fermi surface are at 300 K, without spin–orbit coupling. The plasma frequency is Drude's, unscreened. All electrons are taken to have one mean free path λ, which isn't calculated. Correlations that make electrons heavier are left out.", "The remaining notes are on the crystal's structure and ground state.", "Sm is calculated as trivalent, with its 4f electrons held in the core, so their moment and levels are left out. Its PAW file is pslibrary's, regenerated with an added f projector that was set by agreement with VASP.", "The ground state's values with spin–orbit coupling are our DFT code's without it, plus the changes that VASP finds in r²SCAN, since our DFT code can't add it with our PAW files that hold 4f electrons in the core."], "caution": "The crystal's structure or ground state is in some doubt; see the notes after the results.", "structure": {"origin_choice": 2, "cell": {"a": 4.29, "c": 10.218}, "sites": [["Sm", "2c", 0.25, 0.25, 0.2519], ["Cu", "2a", 0.75, 0.25, 0], ["Sb", "2b", 0.75, 0.25, 0.5], ["Sb", "2c", 0.25, 0.25, 0.8472]], "relaxed_in": "r²SCAN", "starting_structure": "a calculated one from the Materials Project"}, "values": {"plasma_frequency_eV": 5.02, "rms_fermi_velocity_1e5_m_per_s": 8.7, "resistivity_times_mean_free_path_1e-16_ohm_m2": 20.1, "lowest_plasma_frequency_eV": 1.96, "highest_plasma_frequency_eV": 5.99, "resistivity_times_mean_free_path_along_best_axis_1e-16_ohm_m2": 14.7, "resistivity_times_mean_free_path_along_worst_axis_1e-16_ohm_m2": 78.9}, "ground_state": {"method": "r²SCAN", "program": "our DFT code", "energy_above_hull_meV_per_atom": 0, "magnetic_order_without_4f_moments": "none"}, "notes_on_the_results": {"notes": ["The plasma frequency is 5.99 eV in the ab plane and 1.96 along c, with a root mean square of 5.02. On their own k-mesh, these sums have 0.30 states per eV and atom at the Fermi level.", "The resistivity times λ is 14.7 × 10⁻¹⁶ Ω m² in the ab plane and 78.9 along c, with a harmonic mean of 20.1.", "The remaining notes are on the crystal's structure and ground state.", "Learned potentials relaxed some other structures of this formula and put them higher, and DFT didn't calculate them, so one may still be lower."]}, "run_times": {"this_property": ["Our DFT code, r²SCAN single point with band energies, 2 runs (8 atoms, 256 k-points): 14 s (bands at 50 k-points) and 21 s (bands at 126 k-points) on 4 vCPUs (AMD EPYC).", "Our DFT code, r²SCAN single point with band energies, 12 runs (8 atoms, 256 k-points): from 11 s (bands at 276 k-points) to 33 s (bands at 1,574 k-points) on 16 vCPUs (AMD EPYC), summing to 3.9 min.", "BoltzTraP2, band interpolation and Boltzmann transport, 5 runs (8 atoms, 5 bands): from 6 s (50 irreducible k-points) to 30 s (1,768 irreducible k-points) on 4 vCPUs (AMD EPYC), summing to 61 s.", "BoltzTraP2, band interpolation and Boltzmann transport (8 atoms, 5 bands, 4,720 irreducible k-points): 2.7 min on 32 vCPUs (AMD EPYC).", "Together these used 2.6 vCPU-hours."]}}